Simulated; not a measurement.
{"formula": "SrYSi4N7", "space_group": "P6_3mc", "property": "surface energy and band edges", "of": {"face": "(1 1 -2 0)", "termination": "N (out of SiN2), with SiN (out of SiN2) at 0.21 Å and SrYSi2N3 at 1.63 Å beneath it as cut"}, "method": {"name": "r²SCAN on a slab, with HSE06 for the band edges that are marked so", "program": "dft", "known_error": "In our tests on ten faces, ionisation energies were on average 0.4 eV off in HSE06 and 0.8 in r²SCAN, and up to 1.1 and 1.7 too low (MgO), and seven faces' affinities 0.3 and 0.4 eV off on average, and up to 0.9 and 1.2; the surface energy is untested."}, "notes": ["The band edges are the crystal's own, and leave out the face's states in the gap.", "The cut isn't flat, but goes round some atoms.", "The cut breaks 11.7 Sr–N (2.93 to 3.01 Å), 7.8 Si–N (1.70 to 1.96 Å) and 3.9 Y–N (2.30 Å) bonds per nm², for the two new faces together.", "The slab is bare and stoichiometric. A learned potential (PET-OMat) chose its cut and starting positions, from which r²SCAN relaxed it, with its middle held. A reconstruction may have been missed.", "The remaining notes are on the crystal's structure and ground state.", "The gap in r²SCAN is typically 20 to 30% too narrow, by our tests."], "caution": "Some of these results are doubtful; see the notes after them.", "structure": {"cell": {"a": 6.017, "c": 9.812}, "sites": [["Sr", "2b", "1/3", "2/3", 0], ["Y", "2b", "1/3", "2/3", 0.3696], ["Si", "2a", 0, 0, 0.4463], ["Si", "6c", 0.1738, 0.8262, 0.6791], ["N", "2a", 0, 0, 0.2556], ["N", "6c", 0.1527, 0.8473, 0.5065], ["N", "6c", 0.4882, 0.5118, 0.7309]], "relaxed_in": "r²SCAN", "starting_structure": "a calculated one from the Materials Project", "slab": {"atoms": 156, "thickness_A": 18.1, "surface_cell": {"a": 9.81, "b": 10.42, "gamma": 90.0}}}, "values": {"surface_energy_J_per_m2": 1.82, "ionisation_energy_eV": 6.12, "electron_affinity_eV": 2.68, "ionisation_energy_hse06_eV": 6.61, "electron_affinity_hse06_eV": 2.45, "gap_at_face_eV": 2.89, "filled_surface_states_above_valence_top_eV": 0.27, "empty_surface_states_below_conduction_bottom_eV": 0.27, "tensile_surface_stress_averaged_over_directions_N_per_m": 0.2, "outer_atoms_move_out_from_slab_middle_A": {"N": -0.09}}, "ground_state": {"method": "r²SCAN", "program": "dft", "energy_above_hull_meV_per_atom": 0, "magnetic_order": "none"}, "notes_on_the_results": {"notes": ["Those differ slightly, which adds to the error of any difference between the runs, and can by itself fail a check."]}, "run_times": {"this_property": ["The learned potential PET-OMat, first guess at the structure, which DFT may not use (26 atoms): 10 s on 4 vCPUs (AMD EPYC).", "The learned potential PET-OMat, screening and relaxations of candidate slabs, 4 runs: from 3.2 min (at most 128 atoms, 1 face) to 11 min (at most 128 atoms, 8 faces) on 16 vCPUs (AMD EPYC), summing to 28 min.", "r²SCAN single point, 5 runs (cell with vacuum): from 12 s (52 atoms, 16 k-points) to 3.2 min (78 atoms, 81 k-points) on 16 vCPUs, summing to 6.7 min.", "r²SCAN single point, 4 runs (26 atoms): from 20 s (48 k-points) to 83 s (120 k-points) on 4 vCPUs (Intel Xeon), summing to 3.0 min.", "r²SCAN single point, 10 runs: from 18 s (104 atoms, 4 k-points, cell with vacuum) to 10 min (130 atoms, 45 k-points, cell with vacuum) on 16 vCPUs, summing to 22 min.", "r²SCAN relaxation in a fixed cell, 3 runs (cell with vacuum): from 94 s (52 atoms, 9 k-points, 7 steps) to 4.8 min (78 atoms, 36 k-points, 7 steps) on 16 vCPUs, summing to 8.7 min.", "r²SCAN single point with band energies (78 atoms, 81 k-points, bands at 7 k-points, cell with vacuum): 2.5 min on 16 vCPUs (AMD EPYC).", "HSE06 single point with band energies (26 atoms, 18 k-points, bands at 1 k-point): 12 s on 16 vCPUs (AMD EPYC).", "r²SCAN single point with band energies, 2 runs (26 atoms, bands at 1 k-point): 18 s (18 k-points) and 21 s (48 k-points) on 4 vCPUs (Intel Xeon).", "r²SCAN single point with band energies, 2 runs (cell with vacuum): 4.0 min (156 atoms, 6 k-points, bands at 12 k-points) and 10 min (130 atoms, 45 k-points, bands at 15 k-points) on 16 vCPUs (Intel Xeon).", "HSE06 single point (52 atoms, 16 k-points, cell with vacuum): 22 min on 16 vCPUs (Intel Xeon).", "r²SCAN relaxation in a fixed cell, 5 runs (cell with vacuum): from 37 s (78 atoms, 9 k-points, 9 steps) to 4.2 min (130 atoms, 36 k-points, 5 steps) on 16 vCPUs, summing to 11 min.", "HSE06 single point, 2 runs (cell with vacuum): 2.0 min (104 atoms, 4 k-points) and 2.7 min (78 atoms, 8 k-points) on 16 vCPUs (AMD EPYC).", "Together these used 32 vCPU-hours.", "These runs were for 3 cuts of its faces together."]}}